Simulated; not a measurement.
{"formula": "AlVO4", "space_group": "C2/m", "property": "point defect", "of": {"defect": "interstitial Al"}, "method": {"name": "HSE06 supercell at one k-point, with the atoms held where r²SCAN left them after a search in PBEsol, and corrected for its size", "program": "VASP 6.6.1, with our DFT code for the band gap and the permittivities, and pydefect 0.10.1 for the correction"}, "notes": ["Charges from +3 to −1 were calculated, in a supercell of 96 atoms whose images lie 9.6 Å apart. There, at one mean-value k-point, away from Γ, VASP relaxed 14 defect structures with PBEsol, and then, with r²SCAN, the best at each charge that the defect held. A relaxation stops, often at its first step in the second functional, once it is predicted to gain under 4 meV more in the first or 8 meV in the second, and that gain is counted. One that runs out of steps may have up to 50 meV left. The size correction (after Kumagai and Oba) uses a static permittivity of 11 to 32 by axis.", "Each charge's spin was chosen at a k-point that splits degenerate levels, and in PBEsol unless another came close there, so a higher one may be the true one. Only its likeliest places were calculated, so a lower one may have been missed. Only the nearest neighbours are listed, so longer bonds may be left out.", "In such a compound of V, HSE06's gap may be too wide as well as too narrow, and the levels' depths err with it.", "The remaining notes are on the crystal's structure and ground state.", "In our tests on thirteen oxides of pentavalent V, the gap in r²SCAN was from 13% narrower than the measured one to 30% wider, and more often wider."], "caution": "Some of these results are doubtful; see the notes after them.", "values": {"host_band_gap_eV": 3.87, "stable_charges": [3, 2, 0], "transition_levels": [{"charges": "+3/+2", "above_valence_band_eV": 1.6, "below_conduction_band_eV": 2.27}, {"charges": "+2/0", "above_valence_band_eV": 2.36, "below_conduction_band_eV": 1.51}]}, "structure": {"cell": {"a": 11.665, "b": 3.601, "c": 6.372, "beta": 107.87}, "sites": [["Al", "4i", 0.2053, 0, 0.3179], ["V", "4i", 0.1012, 0, 0.7386], ["O", "4i", 0.0515, 0, 0.3465], ["O", "4i", 0.1405, 0, 0.0088], ["O", "4i", 0.2616, 0, 0.6476], ["O", "4i", 0.3667, 0, 0.3027]], "relaxed_in": "r²SCAN", "starting_structure": "a calculated one from the Alexandria database"}, "ground_state": {"method": "r²SCAN", "program": "our DFT code", "energy_above_hull_meV_per_atom": 11, "magnetic_order": "none"}, "notes_on_the_results": {"notes": ["VASP then ran HSE06 on five of the defect's structures and on the perfect cell, with the atoms held. Those are the states that were stable in r²SCAN or might become so, and the hybrid hasn't tested any other charge. The valence-band top is the perfect cell's highest level, moved by r²SCAN's step from its k-point to the true top, and the gap of 3.9 eV is HSE06's by our DFT code.", "As the Fermi level rises through the gap, the defect's charge goes from +3 to +2, then 0. (+3/+2) lies 1.60 eV above the valence-band top and 2.27 eV below the conduction-band bottom. (+2/0) lies 2.36 eV above the valence-band top and 1.51 eV below the conduction-band bottom. It takes more than one electron at once (negative U), and there the charge +1 lies 0.50 eV higher. No negative state was found to be stable in the gap.", "Counting from the valence-band top, the study from r²SCAN's energies, in the same gap, has (+3/+2) at 2.16 eV; (+2/+1) unsettled at 2.69 eV; (+1/0) at 2.70 eV. That study's energy at a charge of +2 isn't plain r²SCAN's, whose self-interaction tends to spread a carrier. The trapped electron's energy is taken from its orbital, as calculated in the same structure without that carrier.", "At a charge of +3, it has 6 O at 1.94 to 2.14 Å. At a charge of +2, with one unpaired electron and 89% of the atoms' spin on one V, it has 5 O at 1.87 to 2.06 Å. At a charge of 0, with one unpaired electron and 90% of the atoms' spin on three V, it has 5 O at 1.88 to 2.03 Å.", "At a charge of +1, HSE06 leaves a force of 2.3 eV/Å, net of any in the perfect cell, on an atom of a localised state that misses being stable by 0.50 eV, so that state might gain up to some tenths of an eV by relaxing. With self-interaction taken out, the study in r²SCAN traps an electron 1.71 eV from the conduction-band bottom, at a charge of +2. Methods can differ by half an eV or more on such a carrier, even on one structure.", "The remaining notes are on the crystal's structure and ground state.", "The crystal lies 11 meV per atom above another structure of this formula, one from the Materials Project in space group P-1."], "on_the_method": {"known_error": "This sort of defect wasn't checked systematically, but donors' levels deeper than 0.1 eV were 0.3 eV from measured ones on average, and anion vacancies' 0.5 eV."}}, "run_times": {"this_property": ["Our DFT code, r²SCAN single point (12 atoms, 80 k-points): 7 s on 4 vCPUs (Intel Xeon).", "Our DFT code, HSE06 single point with band energies (12 atoms, 80 k-points, bands at 8 k-points): 76 s on 16 vCPUs (Intel Xeon).", "Our DFT code, r²SCAN single point with band energies (12 atoms, 196 k-points, bands at 4 k-points): 13 s on 4 vCPUs (Intel Xeon).", "Our DFT code, r²SCAN DFPT Γ-point phonons, permittivity and Born charges with their ground state (12 atoms, 120 k-points, further k-points of its own for the field's response): 20 s on 16 vCPUs (AMD EPYC).", "pydefect, finite-size charge corrections, 24 runs: 2 to 9 s each on 4 vCPUs, summing to 75 s.", "Its runs, timed or not, include those on the perfect crystal, and the semilocal search for the defect's structures."]}}